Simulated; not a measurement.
{"series": "On CrF₃(01-12) at its fivefold site, one Cr atom takes 3 of an anionic ligand in exchange for the surface's halide", "what_changes": "the ligand", "about": "These values are gathered from the members' own records, and the series may have further members that aren't given here. A pair of members is compared in the methods that have both. The methods disagree on it if two put it in opposite orders, each by more than any stated margin, and it's otherwise too close to tell if one is within that margin. Signs are counted likewise. A percentage is null where the mean size is within the margin. Agreement between methods doesn't show that they're right.", "quantities": [{"quantity": "the energy to take up the last ligand from its acid, in eV", "methods_and_checks": ["A model of a step in thermal atomic layer etching. Materials and reagents are varied systematically, so this pair needn't be a known or workable etch. Each value is the energy of its equation's right side less the left, so a large positive one is a very unfavourable step. What isn't in square brackets is a gas. Each gas is the one written molecule, though some would condense or form dimers, as those of Al and Ga do strongly. Plane-wave PAW DFT, with no zero-point terms. Learned potentials proposed the structures, r²SCAN+rVV10 converged them, and any other method is a single point on those. RPBE has no dispersion term, so can put a state that dispersion binds, as it does a large adsorbed molecule, far too high. This sort missed our check against the temperatures at which chlorosilanes and TiCl₄ begin to etch fluoride powders, which tests only an order. Over 17 cases, the energy of an atom's whole removal from one flat face in r²SCAN+rVV10 put 28 of 38 like pairs (74%) in the measured order, where the mark was 75% and chance gives 50%. Those cases rest on seven slabs, and no other ligand or sort of surface was tested. With two or more ligands on the atom, one search alone can miss a far lower form. "], "members": [{"member": "CH₃", "note": "[Cr with 2 CH₃] + CH₄ → [Cr with 3 CH₃] + HF. By a learned potential, the surface with 2 CH₃ on its Cr atom and 2 F fewer is metastable by about 1.1 eV. HSE06-D3(BJ), RPBE and rev-vdW-DF2 are less sure here. Its own record lists a doubt.", "r²SCAN+rVV10": 2.33, "HSE06-D3(BJ)": 2.28, "rev-vdW-DF2": 2.19, "RPBE": 2.56}, {"member": "Cl", "note": "[Cr with 2 Cl] + HCl → [Cr with 3 Cl] + HF. By a learned potential, the surface with 3 Cl on its Cr atom and 3 F fewer is metastable by about 0.8 eV. HSE06-D3(BJ) and rev-vdW-DF2 are less sure here. Its own record lists a doubt.", "r²SCAN+rVV10": 0.54, "HSE06-D3(BJ)": 1.25, "rev-vdW-DF2": 0.53, "RPBE": 1.02}, {"member": "acac", "note": "[Cr with 2 acac] + Hacac → [Cr with 3 acac] + HF. With 2 acac, 1 of the surface's own F has gone to a new site, and that state's energy includes this, on which the methods can differ much. With 3 acac, 1 of the surface's own F has gone to a new site, and that state's energy includes this, on which the methods can differ much. acac is acetylacetonate. By a learned potential, the surface with 2 acac on its Cr atom and 2 F fewer is metastable by about 1.2 eV. HSE06-D3(BJ) and rev-vdW-DF2 are less sure here. Its own record lists a doubt.", "r²SCAN+rVV10": 0.55, "HSE06-D3(BJ)": 1.15, "rev-vdW-DF2": 0.67}, {"member": "hfac", "note": "[Cr with 2 hfac] + Hhfac → [Cr with 3 hfac] + HF. With 3 hfac, the Cr atom has moved 3.0 Å from its site, and is already partly removed. hfac is hexafluoroacetylacetonate. By a learned potential, the surface with 3 hfac on its Cr atom and 3 F fewer is metastable by about 2.0 eV. HSE06-D3(BJ) and rev-vdW-DF2 are less sure here. Its own record lists a doubt.", "r²SCAN+rVV10": 1.18, "HSE06-D3(BJ)": 0.96, "rev-vdW-DF2": 0.96, "RPBE": 1.09, "ωB97M-V": 1.31}]}, {"quantity": "the energy for the atom to leave with its ligands, in eV", "methods_and_checks": ["A model of a step in thermal atomic layer etching. Materials and reagents are varied systematically, so this pair needn't be a known or workable etch. Each value is the energy of its equation's right side less the left, so a large positive one is a very unfavourable step. What isn't in square brackets is a gas. Each gas is the one written molecule, though some would condense or form dimers, as those of Al and Ga do strongly. Plane-wave PAW DFT, with no zero-point terms. Learned potentials proposed the structures, r²SCAN+rVV10 converged them, and any other method is a single point on those. RPBE has no dispersion term, so can put a state that dispersion binds, as it does a large adsorbed molecule, far too high. This sort missed our check against the temperatures at which chlorosilanes and TiCl₄ begin to etch fluoride powders, which tests only an order. Over 17 cases, the energy of an atom's whole removal from one flat face in r²SCAN+rVV10 put 28 of 38 like pairs (74%) in the measured order, where the mark was 75% and chance gives 50%. Those cases rest on seven slabs, and no other ligand or sort of surface was tested. With two or more ligands on the atom, one search alone can miss a far lower form. "], "members": [{"member": "CH₃", "note": "[Cr with 3 CH₃] → [vacancy] + Cr(CH₃)₃. By a learned potential, the surface with 3 CH₃ on its Cr atom and 3 F fewer is metastable by about 0.2 eV. In r²SCAN+rVV10 the vacancy can heal by 1.5 eV. HSE06-D3(BJ), RPBE and rev-vdW-DF2 are less sure here. Its own record lists a doubt. ", "r²SCAN+rVV10": 4.56, "HSE06-D3(BJ)": 3.37, "rev-vdW-DF2": 3.45, "RPBE": 0.71}, {"member": "Cl", "note": "[Cr with 3 Cl] → [vacancy] + CrCl₃. By a learned potential, the surface with 3 Cl on its Cr atom and 3 F fewer is metastable by about 0.8 eV. In r²SCAN+rVV10 the vacancy can heal by 1.5 eV. HSE06-D3(BJ) and rev-vdW-DF2 are less sure here. Its own record lists a doubt. ", "r²SCAN+rVV10": 5.38, "HSE06-D3(BJ)": 4.06, "rev-vdW-DF2": 4.06, "RPBE": 1.37}, {"member": "acac", "note": "[Cr with 3 acac] → [vacancy] + Cr(acac)₃. With 3 acac, 1 of the surface's own F has gone to a new site, and that state's energy includes this, on which the methods can differ much. In r²SCAN+rVV10 the vacancy can heal by 1.5 eV. HSE06-D3(BJ) and rev-vdW-DF2 are less sure here. Its own record lists a doubt. ", "r²SCAN+rVV10": 5.29, "HSE06-D3(BJ)": 3.9, "rev-vdW-DF2": 3.9, "RPBE": -1.21}, {"member": "hfac", "note": "[Cr with 3 hfac] → [vacancy] + Cr(hfac)₃. With 3 hfac, the Cr atom has moved 3.0 Å from its site, and is already partly removed. By a learned potential, the surface with 3 hfac on its Cr atom and 3 F fewer is metastable by about 2.0 eV. In r²SCAN+rVV10 the vacancy can heal by 1.5 eV. HSE06-D3(BJ) and rev-vdW-DF2 are less sure here. Its own record lists a doubt. ", "r²SCAN+rVV10": 3.59, "HSE06-D3(BJ)": 2.76, "rev-vdW-DF2": 2.39, "RPBE": -1.31}], "agreement": {"margin": 0.03, "all methods but RPBE": {"on_each_member's_sign": {"agree": 4, "disagree": 0}, "on_each_pair's_order": {"agree": 6, "disagree": 0}}, "all methods": {"on_each_member's_sign": {"agree": 2, "disagree": 2}, "on_each_pair's_order": {"agree": 5, "disagree": 1}}, "HSE06-D3(BJ) against r²SCAN+rVV10": {"on_each_member's_sign": {"agree": 4, "disagree": 0}, "on_each_pair's_order": {"agree": 6, "disagree": 0}, "mean_difference": -1.18, "mean_absolute_difference_as_percent_of_the_mean_size": 25.1, "mean_absolute_difference_in_changes_between_members_as_percent_of_their_mean_size": 29.7}, "rev-vdW-DF2 against r²SCAN+rVV10": {"on_each_member's_sign": {"agree": 4, "disagree": 0}, "on_each_pair's_order": {"agree": 6, "disagree": 0}, "mean_difference": -1.25, "mean_absolute_difference_as_percent_of_the_mean_size": 26.7, "mean_absolute_difference_in_changes_between_members_as_percent_of_their_mean_size": 15.7}, "RPBE against r²SCAN+rVV10": {"on_each_member's_sign": {"agree": 2, "disagree": 2}, "on_each_pair's_order": {"agree": 5, "disagree": 1}, "mean_difference": -4.81, "mean_absolute_difference_as_percent_of_the_mean_size": 102.3, "mean_absolute_difference_in_changes_between_members_as_percent_of_their_mean_size": 144.9}}}, {"quantity": "the energy of the whole removal from this site, in eV", "methods_and_checks": ["A model of a step in thermal atomic layer etching. Materials and reagents are varied systematically, so this pair needn't be a known or workable etch. Each value is the energy of its equation's right side less the left, so a large positive one is a very unfavourable step. What isn't in square brackets is a gas. Each gas is the one written molecule, though some would condense or form dimers, as those of Al and Ga do strongly. Plane-wave PAW DFT, with no zero-point terms. Learned potentials proposed the structures, r²SCAN+rVV10 converged them, and any other method is a single point on those. RPBE has no dispersion term, so can put a state that dispersion binds, as it does a large adsorbed molecule, far too high. This sort missed our check against the temperatures at which chlorosilanes and TiCl₄ begin to etch fluoride powders, which tests only an order. Over 17 cases, the energy of an atom's whole removal from one flat face in r²SCAN+rVV10 put 28 of 38 like pairs (74%) in the measured order, where the mark was 75% and chance gives 50%. Those cases rest on seven slabs, and no other ligand or sort of surface was tested. With two or more ligands on the atom, one search alone can miss a far lower form. "], "members": [{"member": "CH₃", "note": "[surface] + 3 CH₄ → [vacancy] + Cr(CH₃)₃ + 3 HF. In r²SCAN+rVV10 the vacancy can heal by 1.5 eV. HSE06-D3(BJ), RPBE and rev-vdW-DF2 are less sure here. Its own record lists a doubt. ", "r²SCAN+rVV10": 11.25, "HSE06-D3(BJ)": 10.67, "rev-vdW-DF2": 9.74, "RPBE": 8.05}, {"member": "Cl", "note": "[surface] + 3 HCl → [vacancy] + CrCl₃ + 3 HF. In r²SCAN+rVV10 the vacancy can heal by 1.5 eV. HSE06-D3(BJ) and rev-vdW-DF2 are less sure here. Its own record lists a doubt. ", "r²SCAN+rVV10": 5.92, "HSE06-D3(BJ)": 5.42, "rev-vdW-DF2": 4.54, "RPBE": 2.9}, {"member": "acac", "note": "[surface] + 3 Hacac → [vacancy] + Cr(acac)₃ + 3 HF. In r²SCAN+rVV10 the vacancy can heal by 1.5 eV. HSE06-D3(BJ) and rev-vdW-DF2 are less sure here. Its own record lists a doubt. ", "r²SCAN+rVV10": 3.76, "HSE06-D3(BJ)": 3.62, "rev-vdW-DF2": 2.91, "RPBE": 2.02}, {"member": "hfac", "note": "[surface] + 3 Hhfac → [vacancy] + Cr(hfac)₃ + 3 HF. In r²SCAN+rVV10 the vacancy can heal by 1.5 eV. HSE06-D3(BJ) and rev-vdW-DF2 are less sure here. Its own record lists a doubt. ", "r²SCAN+rVV10": 3.4, "HSE06-D3(BJ)": 3.34, "rev-vdW-DF2": 2.56, "RPBE": 1.75}], "agreement": {"margin": 0.03, "all methods but RPBE": {"on_each_member's_sign": {"agree": 4, "disagree": 0}, "on_each_pair's_order": {"agree": 6, "disagree": 0}}, "all methods": {"on_each_member's_sign": {"agree": 4, "disagree": 0}, "on_each_pair's_order": {"agree": 6, "disagree": 0}}, "HSE06-D3(BJ) against r²SCAN+rVV10": {"on_each_member's_sign": {"agree": 4, "disagree": 0}, "on_each_pair's_order": {"agree": 6, "disagree": 0}, "mean_difference": -0.32, "mean_absolute_difference_as_percent_of_the_mean_size": 5.3, "mean_absolute_difference_in_changes_between_members_as_percent_of_their_mean_size": 7.5}, "rev-vdW-DF2 against r²SCAN+rVV10": {"on_each_member's_sign": {"agree": 4, "disagree": 0}, "on_each_pair's_order": {"agree": 6, "disagree": 0}, "mean_difference": -1.14, "mean_absolute_difference_as_percent_of_the_mean_size": 18.8, "mean_absolute_difference_in_changes_between_members_as_percent_of_their_mean_size": 9.9}, "RPBE against r²SCAN+rVV10": {"on_each_member's_sign": {"agree": 4, "disagree": 0}, "on_each_pair's_order": {"agree": 6, "disagree": 0}, "mean_difference": -2.4, "mean_absolute_difference_as_percent_of_the_mean_size": 39.5, "mean_absolute_difference_in_changes_between_members_as_percent_of_their_mean_size": 23.1}}}, {"quantity": "the energy of the whole removal from the bulk crystal, in eV", "methods_and_checks": ["A model of a step in thermal atomic layer etching. Materials and reagents are varied systematically, so this pair needn't be a known or workable etch. Each value is the energy of its equation's right side less the left, so a large positive one is a very unfavourable step. What isn't in square brackets is a gas. Each gas is the one written molecule, though some would condense or form dimers, as those of Al and Ga do strongly. Plane-wave PAW DFT, with no zero-point terms. Learned potentials proposed the structures, r²SCAN+rVV10 converged them, and any other method is a single point on those. RPBE has no dispersion term, so can put a state that dispersion binds, as it does a large adsorbed molecule, far too high. This sort missed our check against the temperatures at which chlorosilanes and TiCl₄ begin to etch fluoride powders, which tests only an order. Over 17 cases, the energy of an atom's whole removal from one flat face in r²SCAN+rVV10 put 28 of 38 like pairs (74%) in the measured order, where the mark was 75% and chance gives 50%. Those cases rest on seven slabs, and no other ligand or sort of surface was tested. With two or more ligands on the atom, one search alone can miss a far lower form. "], "members": [{"member": "CH₃", "note": "[Cr's share of the crystal] + 3 CH₄ → Cr(CH₃)₃ + 3 HF. Its own record lists a doubt.", "r²SCAN+rVV10": 8.76, "HSE06-D3(BJ)": 8.16, "rev-vdW-DF2": 7.64, "RPBE": 6.53, "ωB97M-V": 8.68}, {"member": "Cl", "note": "[Cr's share of the crystal] + 3 HCl → CrCl₃ + 3 HF. Its own record lists a doubt.", "r²SCAN+rVV10": 3.43, "HSE06-D3(BJ)": 2.91, "rev-vdW-DF2": 2.44, "RPBE": 1.38, "ωB97M-V": 3.47}, {"member": "acac", "note": "[Cr's share of the crystal] + 3 Hacac → Cr(acac)₃ + 3 HF. HSE06-D3(BJ) is less sure here. Its own record lists a doubt.", "r²SCAN+rVV10": 1.27, "HSE06-D3(BJ)": 1.12, "rev-vdW-DF2": 0.81, "RPBE": 0.5, "ωB97M-V": 1.21}, {"member": "hfac", "note": "[Cr's share of the crystal] + 3 Hhfac → Cr(hfac)₃ + 3 HF. HSE06-D3(BJ) is less sure here. Its own record lists a doubt.", "r²SCAN+rVV10": 0.91, "HSE06-D3(BJ)": 0.83, "rev-vdW-DF2": 0.46, "RPBE": 0.22, "ωB97M-V": 0.97}], "agreement": {"margin": 0.03, "all methods but RPBE": {"on_each_member's_sign": {"agree": 4, "disagree": 0}, "on_each_pair's_order": {"agree": 6, "disagree": 0}}, "all methods": {"on_each_member's_sign": {"agree": 4, "disagree": 0}, "on_each_pair's_order": {"agree": 6, "disagree": 0}}, "HSE06-D3(BJ) against r²SCAN+rVV10": {"on_each_member's_sign": {"agree": 4, "disagree": 0}, "on_each_pair's_order": {"agree": 6, "disagree": 0}, "mean_difference": -0.337, "mean_absolute_difference_as_percent_of_the_mean_size": 9.4, "mean_absolute_difference_in_changes_between_members_as_percent_of_their_mean_size": 7.5}, "rev-vdW-DF2 against r²SCAN+rVV10": {"on_each_member's_sign": {"agree": 4, "disagree": 0}, "on_each_pair's_order": {"agree": 6, "disagree": 0}, "mean_difference": -0.755, "mean_absolute_difference_as_percent_of_the_mean_size": 21.0, "mean_absolute_difference_in_changes_between_members_as_percent_of_their_mean_size": 9.9}, "ωB97M-V against r²SCAN+rVV10": {"on_each_member's_sign": {"agree": 4, "disagree": 0}, "on_each_pair's_order": {"agree": 6, "disagree": 0}, "mean_difference": -0.01, "mean_absolute_difference_as_percent_of_the_mean_size": 1.7, "mean_absolute_difference_in_changes_between_members_as_percent_of_their_mean_size": 2.0}, "RPBE against r²SCAN+rVV10": {"on_each_member's_sign": {"agree": 4, "disagree": 0}, "on_each_pair's_order": {"agree": 6, "disagree": 0}, "mean_difference": -1.44, "mean_absolute_difference_as_percent_of_the_mean_size": 39.9, "mean_absolute_difference_in_changes_between_members_as_percent_of_their_mean_size": 22.9}}}]}